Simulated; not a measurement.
{"formula": "Eu(OH)Cl", "space_group": "P6_3mc", "property": "Mössbauer parameters", "of": {"nucleus": "151Eu"}, "method": {"name": "r²SCAN", "program": "dft", "known_error": "In our tests its isomer shifts missed 26 measured ones by 1.3 mm/s on average, of a range of 14."}, "notes": ["The parameters are for atoms at rest. Velocities are for the γ ray of 21.54 keV. The coupling is eQVzz, for the ground level's tabulated quadrupole moment Q of +903 mb (Stone, IAEA, INDC(NDS)-0833, 2021).", "The isomer shift is against EuF₃, from the density at the nucleus by a straight line that is fitted to the measured shifts of 26 sites. It spreads the shifts of Eu(II) about half as widely again as they are measured. For Eu(III) it has held only in oxides and a fluoride. Beside Cl and Br, r²SCAN left that ion partly divalent, and its shift 4 mm/s too low. We haven't compared this nucleus's calculated couplings with measured ones.", "Spin–orbit coupling is left out, which can move the gradients at and beside Eu. In our tests it moved some heavy elements' by next to nothing, and Bi's in Bi₂Se₃ by over half.", "The gradients are those of the magnetic state, whose order, uneven filling of the orbitals or slight distortion can give a site a gradient or an asymmetry that the structure's symmetry forbids.", "The remaining notes are on the crystal's structure and ground state.", "r²SCAN can make the volume of a compound of divalent Eu 5% too small.", "r²SCAN puts europium's filled 4f states too high, so the real gap may be much wider than r²SCAN's.", "r²SCAN can choose the wrong magnetic order, or give one to a crystal that really has none."], "caution": "The crystal's structure or ground state is in some doubt; see the notes after the results.", "structure": {"cell": {"a": 4.104, "c": 9.864}, "sites": [["Eu", "2b", "1/3", "2/3", 0], ["O", "2a", 0, 0, 0.0665], ["H", "2a", 0, 0, 0.1645], ["Cl", "2b", "1/3", "2/3", 0.3098]], "relaxed_in": "r²SCAN", "starting_structure": "a calculated one, made by putting other elements into a structure from the Materials Project or the Crystallography Open Database and relaxing it with the learned potential PET-OMat"}, "values": {"sites": {"Eu": {"isomer_shift_mm_per_s": -13.2, "quadrupole_coupling_mm_per_s": 19.02, "Vzz_1e21_V_per_m2": 15.1, "asymmetry": 0, "Vzz_axis": "along c"}}}, "ground_state": {"method": "r²SCAN", "program": "dft", "energy_above_hull_meV_per_atom": 0, "magnetic_order": "ferromagnetic"}, "notes_on_the_results": {"notes": ["No hyperfine field is given, since in our tests at Eu and Gd its contact part was 3 to 8 times the whole measured field.", "The remaining notes are on the crystal's structure and ground state.", "Learned potentials relaxed some other structures of this formula and put them higher, and DFT didn't calculate them, so one may still be lower.", "Going by its formulas, the lowest mixture of competing phases holds more trivalent Eu than the crystal does. r²SCAN binds that ion too weakly, and so puts the crystal too low against that mixture."]}, "run_times": {"this_property": ["r²SCAN single point with electric field gradients (8 atoms, 324 k-points, spin-polarised): 51 s on 4 vCPUs (Intel Xeon)."]}}